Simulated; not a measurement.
{"material": "Ca2Ni12As7", "space_group": "P-6 (174)", "method": "Plane-wave PAW DFT in our DFT code, on a perfect, fully ordered crystal, which may really be disordered, or stable only at another pressure or temperature. The main method, r²SCAN, relaxed it at 0 K within its space group, and searched its primitive cell for a lower electronic or magnetic state. Its Fermi surface is in r²SCAN, PBEsol, LAK (the meta-GGA of Lebeda, Aschebrock and Kümmel), HSE06 and r²SCAN with spin–orbit coupling, all from that structure and any moments, with no further search. Spin–orbit coupling is left out unless it's named. The interpolated bands were cut into sheets at a row of energies, for a thermal mean at 295 K, and Chambers's formula was summed over the electrons' semiclassical orbits on them, without magnetic breakdown. Except in any section on phonons, the scattering isn't calculated. Every state is assumed to have either the same mean free path λ or the same relaxation time, whose size then cancels from the weak-field Hall coefficient. In PBEsol, LAK and r²SCAN with spin–orbit coupling the sheets are the program's coarser ones, since the run with the usual ones failed. The Hall tensors for assumed scattering in PBEsol, LAK and r²SCAN with spin–orbit coupling, at 295 K, and any bands' parts of them, come instead from further runs, in which our own code summed the weak-field limit of Chambers's formula over the sheets' triangles, with no orbits. Those sheets were cut at the usual accuracy.", "definitions": "The Hall tensor R is that of E = (R B) × J, and is negative for electrons. Its mean is a third of its trace. The Hall density is 1/|eR|, from that mean, and counts the carriers only for a single round pocket. ρλ is the resistivity times an equal path, and its mean is that of the mean conductivity. The Hall mobility is the size of the mean R over the mean resistivity, so in an anisotropic metal it mixes directions. It's left out where the anisotropy is extreme, or puts it above the mobility for every choice of axes. The ballistic conductance is per area of the named plane. x lies along a, y in the plane of a and b, and z at right angles to both.", "tests": "Our tests, as shares of a Hall tensor's largest component (or of 0.5e-10 m³/C, if that is more), for assumed scattering: in the main method, finer meshes and sheets moved about 4,000 metals' tensors at 0 K by a median 0.3%, about one in 100 by over 10%, and the worst by 56%. Our own sum over the triangles stands in for the orbits where the usual sheets failed, where ρλ differs over tenfold between directions, or where the tensors at 0 and 295 K lie very far apart. In PBEsol, VASP with BoltzTraP2 repeated 131 cells of up to 8 atoms within a median 2.5% for equal paths and 5% for equal times, though a tenth were over about 20% off, and the worst 73%. The finer settings moved the mean transverse magnetoresistance at 100 T nm by a median 0.3% of itself and up to 20%, where it's over 0.001%. HSE06's k-mesh is twice as coarse as the others', and neither it nor the phonons' meshes were tested.", "lab_check": "Our Hall coefficients missed their lab check, which was fixed beforehand for equal paths. In 15 nonmagnetic compounds at room temperature, two of them silicides and none an aluminide, the main method's differed from the measured ones by a median 59%, with one sign wrong, and 5 of 14 elements' signs were wrong too. For equal times the compounds' differed by 57%, with no sign wrong. With the phonons' own scattering they differed by 39%, with no sign wrong, in the 14 that gave a value. Most of the measurements are of films or were read off figures, and three doubtful ones were left out. Other studies of three of our worst misses, which we looked for only afterwards, differ from those used by up to tenfold and lie nearer to ours, so these figures may overstate our errors up to twofold.", "series": ["Crystals in P-6 with 1+3+3 As, 3+3+3+3 Ni and 1+1 X in the primitive cell: Hall coefficients"], "doubts": ["Some of these results are doubtful; see the notes after them."], "with_the_phonons'_scattering": "Its phonons weren't calculated, so its stability is unchecked too.", "Hall_coefficient_at_295_K_for_assumed_scattering_1e-10_m3_C": {"r²SCAN": {"equal_mean_free_paths": {"field along a": 0.144, "field along c": -1.76, "mean": -0.492}, "equal_relaxation_times": {"field along a": 2.08, "field along c": -3.64, "mean": 0.175}}, "PBEsol": {"equal_mean_free_paths": {"field along a": 0.142, "field along c": -1.79, "mean": -0.501}, "equal_relaxation_times": {"field along a": 2.16, "field along c": -3.97, "mean": 0.114}}, "LAK": {"equal_mean_free_paths": {"field along a": 0.221, "field along c": -2.1, "mean": -0.554}, "equal_relaxation_times": {"field along a": 2.0, "field along c": -4.03, "mean": -0.012}}, "HSE06": {"equal_mean_free_paths": {"field along a": 0.04, "field along c": -3.08, "mean": -1.0}, "equal_relaxation_times": {"field along a": 1.54, "field along c": -4.44, "mean": -0.454}}, "r²SCAN with spin–orbit coupling": {"equal_mean_free_paths": {"field along a": 0.079, "field along c": -1.76, "mean": -0.533}, "equal_relaxation_times": {"field along a": 2.08, "field along c": -3.35, "mean": 0.272}}}, "its_mean_for_equal_paths": {"sign": "All 5 methods with a value have it negative, though they share that assumption.", "range_across_methods_1e-10_m3_C": 0.508, "as_percent_of_their_mean_size": 82.0, "equal_times_give_the_opposite_sign_in": ["r²SCAN", "PBEsol", "r²SCAN with spin–orbit coupling"]}, "from_that_mean": {"LAK": {"sign": "as of electrons", "Hall_density_1e22_per_cm3": 11.3, "Hall_density_per_atom": 1.54, "Hall_mobility_for_each_nm_of_path_cm2_V_s": 0.307}, "HSE06": {"sign": "as of electrons", "Hall_density_1e22_per_cm3": 6.24, "Hall_density_per_atom": 0.851, "Hall_mobility_for_each_nm_of_path_cm2_V_s": 0.56}}, "by_band_in_r²SCAN_for_equal_paths": {"about": "The bands near the Fermi level, upwards in energy, but for those with next to no part. Two that a screw axis sticks together on a face of the zone count as one.", "bands": [{"percent_of_the_conductivity": 10.3, "part_of_the_mean_Hall_coefficient_1e-10_m3_C": 1.16}, {"percent_of_the_conductivity": 13.6, "part_of_the_mean_Hall_coefficient_1e-10_m3_C": -0.138}, {"percent_of_the_conductivity": 15.1, "part_of_the_mean_Hall_coefficient_1e-10_m3_C": -0.235}, {"percent_of_the_conductivity": 16.9, "part_of_the_mean_Hall_coefficient_1e-10_m3_C": 0.678}, {"percent_of_the_conductivity": 21.7, "part_of_the_mean_Hall_coefficient_1e-10_m3_C": 1.26}, {"percent_of_the_conductivity": 22.4, "part_of_the_mean_Hall_coefficient_1e-10_m3_C": -3.19}, {"percent_of_the_conductivity": 0.1, "part_of_the_mean_Hall_coefficient_1e-10_m3_C": -0.035}]}, "magnetoresistance": {"about": "The rise of the resistivity in a field, in % and to no finer than 0.001, for equal paths. It depends only on the field times the path. A mean is over fields and currents along x, y and z. These values have no lab check.", "transverse_mean": {"r²SCAN": {"100 T nm": 2.7, "1000 T nm": 78.0}, "PBEsol": {"100 T nm": 2.7, "1000 T nm": 80.0}, "LAK": {"100 T nm": 2.6, "1000 T nm": 78.0}, "HSE06": {"100 T nm": 2.4, "1000 T nm": 72.0}, "r²SCAN with spin–orbit coupling": {"100 T nm": 2.7, "1000 T nm": 78.0}}, "longitudinal_mean": {"r²SCAN": {"100 T nm": 1.5, "1000 T nm": 30.0}, "PBEsol": {"100 T nm": 1.5, "1000 T nm": 31.0}, "LAK": {"100 T nm": 1.5, "1000 T nm": 30.0}, "HSE06": {"100 T nm": 1.4, "1000 T nm": 28.0}, "r²SCAN with spin–orbit coupling": {"100 T nm": 1.5, "1000 T nm": 30.0}}, "in_r²SCAN_at_100_T_nm": {"field along x": {"current along x": 2.1, "current along y": 4.7, "current along z": 1.5}, "field along y": {"current along x": 4.7, "current along y": 2.1, "current along z": 1.5}, "field along z": {"current along x": 1.9, "current along y": 1.9, "current along z": 0.41}}}, "Fermi_surface": {"r²SCAN": {"rho_lambda_1e-16_ohm_m2": {"along a": 29.1, "along c": 10.0, "mean": 17.8}, "mean_speed_1e5_m_s": 2.41, "ballistic_conductance_1e15_S_m2": {"(0001)": 0.606, "(10-10)": 0.31, "(11-20)": 0.306, "(10-11)": 0.564}}, "PBEsol": {"rho_lambda_1e-16_ohm_m2": {"along a": 28.2, "along c": 10.1, "mean": 17.6}, "mean_speed_1e5_m_s": 2.26, "ballistic_conductance_1e15_S_m2": {"(0001)": 0.606, "(10-10)": 0.316, "(11-20)": 0.313, "(10-11)": 0.566}}, "LAK": {"rho_lambda_1e-16_ohm_m2": {"along a": 30.2, "along c": 9.97, "mean": 18.0}, "mean_speed_1e5_m_s": 2.44, "ballistic_conductance_1e15_S_m2": {"(0001)": 0.606, "(10-10)": 0.301, "(11-20)": 0.298, "(10-11)": 0.564}}, "HSE06": {"rho_lambda_1e-16_ohm_m2": {"along a": 31.2, "along c": 9.62, "mean": 17.9}, "mean_speed_1e5_m_s": 3.77, "ballistic_conductance_1e15_S_m2": {"(0001)": 0.623, "(10-10)": 0.295, "(11-20)": 0.292, "(10-11)": 0.577}}, "r²SCAN with spin–orbit coupling": {"rho_lambda_1e-16_ohm_m2": {"along a": 29.8, "along c": 10.1, "mean": 18.1}, "mean_speed_1e5_m_s": 2.38, "ballistic_conductance_1e15_S_m2": {"(0001)": 0.6, "(10-10)": 0.302, "(11-20)": 0.299, "(10-11)": 0.558}}}, "at_0_K": {"Hall_coefficient_1e-10_m3_C": {"r²SCAN": {"equal_mean_free_paths": {"field along a": -1.03, "field along c": -1.97, "mean": -1.34}, "equal_relaxation_times": {"field along a": 1.48, "field along c": -4.46, "mean": -0.5}}}, "largest_change_of_a_component_with_finer_meshes_and_sheets_in_r²SCAN": {"equal_mean_free_paths": {"1e-10_m3_C": 0.013, "percent_of_the_largest_component": 0.7}, "equal_relaxation_times": {"1e-10_m3_C": 0.007, "percent_of_the_largest_component": 0.1}}}, "copper_calculated_likewise": {"Hall_coefficient_at_295_K_1e-10_m3_C": {"with_the_phonons'_scattering": {"r²SCAN": -0.399, "PBEsol": -0.389, "RPBE": -0.477}, "equal_mean_free_paths": {"r²SCAN": -0.357, "PBEsol": -0.358, "LAK": -0.35, "HSE06": -0.375}, "equal_relaxation_times": {"r²SCAN": -0.452, "PBEsol": -0.453, "LAK": -0.444, "HSE06": -0.472}}, "transverse_magnetoresistance_at_100_T_nm_percent": {"r²SCAN": 0.027, "PBEsol": 0.027, "LAK": 0.027, "HSE06": 0.028}}, "structure_in_r²SCAN": {"conventional_cell": {"lengths_A": [9.33, 9.33, 3.7956], "angles_deg": [90.0, 90.0, 120.0]}, "primitive_vectors_A": [[9.33, 0.0, 0.0], [-4.665, 8.08, 0.0], [0.0, 0.0, 3.7956]], "fractional_sites": [["Ca", 0.0, 0.0, 0.0], ["Ca", 0.3333, 0.6667, 0.5], ["Ni", 0.1016, 0.3885, 0.0], ["Ni", 0.6115, 0.7131, 0.0], ["Ni", 0.2869, 0.8984, 0.0], ["Ni", 0.3882, 0.2073, 0.0], ["Ni", 0.7927, 0.1809, 0.0], ["Ni", 0.8191, 0.6118, 0.0], ["Ni", 0.0422, 0.7574, 0.5], ["Ni", 0.2426, 0.2848, 0.5], ["Ni", 0.7152, 0.9578, 0.5], ["Ni", 0.5532, 0.1252, 0.5], ["Ni", 0.8748, 0.428, 0.5], ["Ni", 0.572, 0.4468, 0.5], ["As", 0.6667, 0.3333, 0.0], ["As", 0.0723, 0.6229, 0.0], ["As", 0.3771, 0.4494, 0.0], ["As", 0.5506, 0.9277, 0.0], ["As", 0.2621, 0.0355, 0.5], ["As", 0.9645, 0.2266, 0.5], ["As", 0.7734, 0.7379, 0.5]]}, "notes_on_the_results": {"doubts": ["In HSE06 the program warned of a possible lower state, with a gap or unpaired spins, though true metals can get that warning too. None was searched for.", "The mean Hall coefficient's sign depends on the scattering: r²SCAN's for equal paths is the opposite of that for equal times, and so may be wrong.", "In r²SCAN its bands' parts of the mean Hall coefficient for equal paths nearly cancel, so unequal scattering could change even its sign.", "In r²SCAN its ρλ differs 2.9-fold between directions, so a polycrystal's Hall coefficient can lie far from this mean.", "In PBEsol and r²SCAN with spin–orbit coupling the Hall tensor's terms change sharply with energy, which our row of energies may not resolve, so at 295 K it may be 10% off or more."]}, "run_times": ["r²SCAN relaxation of the crystal, with a search for lower electronic states, in our DFT code (21 atoms): 337 s on 32 vCPUs (AMD EPYC).", "r²SCAN Fermi sheets at 295 K, with their orbits in a magnetic field, in our DFT code (21 atoms): 620 s on 16 vCPUs (Intel Xeon).", "r²SCAN Fermi sheets at 0 K, with their orbits in a magnetic field, in our DFT code, 2 runs (21 atoms): 67 to 153 s each on 16 vCPUs (AMD EPYC).", "PBEsol Fermi sheets at 295 K, with their orbits in a magnetic field, in our DFT code, in which at least one calculation stopped for want of memory: 208 s on 16 vCPUs (Intel Xeon).", "PBEsol Fermi sheets at 295 K, with their orbits in a magnetic field, in our DFT code (21 atoms): 142 s on 16 vCPUs (Intel Xeon).", "LAK Fermi sheets at 295 K, with their orbits in a magnetic field, in our DFT code, in which at least one calculation stopped for want of memory: 251 s on 16 vCPUs (Intel Xeon).", "LAK Fermi sheets at 295 K, with their orbits in a magnetic field, in our DFT code (21 atoms): 56 s on 16 vCPUs (AMD EPYC).", "HSE06 Fermi sheets at 295 K, with their orbits in a magnetic field, in our DFT code (21 atoms): 451 s on 16 vCPUs (Intel Xeon).", "r²SCAN with spin–orbit coupling Fermi sheets at 295 K, with their orbits in a magnetic field, in our DFT code, in which at least one calculation stopped for want of memory: 2,247 s on 16 vCPUs (Intel Xeon).", "r²SCAN with spin–orbit coupling Fermi sheets at 295 K, with their orbits in a magnetic field, in our DFT code (21 atoms): 173 s on 16 vCPUs (AMD EPYC).", "PBEsol Fermi sheets at 295 K, for the sum over their triangles, in our DFT code (21 atoms): 969 s on 16 vCPUs (Intel Xeon Platinum 8259CL).", "LAK Fermi sheets at 295 K, for the sum over their triangles, in our DFT code (21 atoms): 439 s on 16 vCPUs (AMD EPYC).", "r²SCAN with spin–orbit coupling Fermi sheets at 295 K, for the sum over their triangles, in our DFT code, in which at least one calculation stopped for want of memory: 685 s on 16 vCPUs (Intel Xeon).", "r²SCAN with spin–orbit coupling Fermi sheets at 295 K, for the sum over their triangles, in our DFT code (21 atoms): 1,437 s on 32 vCPUs (AMD EPYC)."]}